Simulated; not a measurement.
{"series": "A radical breaks one of a surface atom's bonds (the etchant: H; the surface: Si₀.₅Ge₀.₅(100)-(2×1), with one H on each dimer atom; the site: 6; the atom's end groups: H; the atom's bonds to the solid: 3; the atom that the radical attacks: the reacting one; the kind of bond: one to the solid)", "what_changes": "the bond", "about": "These values are gathered from the members' own records, and the series may have further members that aren't given here. A pair of members is compared in the methods that have both. The methods disagree on it if two put it in opposite orders, each by more than any stated margin, and it's otherwise too close to tell if one is within that margin. Signs are counted likewise. A percentage is null where the mean size is within the margin. Agreement between methods doesn't show that they're right.", "quantities": [{"quantity": "the largest rise on the whole way from the reactants to the products, any desorption included, in eV", "methods_and_checks": ["Plane-wave PAW DFT on slabs in VASP 6.6.1, with no zero-point terms. A learned potential proposed the structures, r²SCAN+rVV10 converged them, and any other method is a single point on those. For five abstractions of H from silanes and germane by H or Br atoms in the gas, whose measured activation energies are 0.03 to 0.22 eV, r²SCAN+rVV10 and HSE06-D3(BJ) gave no barrier, and CCSD(T) on r²SCAN+rVV10's paths was 67% too low, so all missed our mark. The highest step of one atom's removal didn't predict the measured activation energies of eight whole etches of Si and SiO₂, and missed our mark. Three of those, all by halogens or their atoms, had a stage for which no path to a stable product was found, and the other five were off by 0.8 eV on average (about 80%). These checks, and any counts of repeated searches, are from calculations in our DFT code, another code. The quickest 26 of 28 steps that were searched afresh in both codes had the same sort of outcome, though in one a search found only a part of the path. Their r²SCAN+rVV10 barriers and other energies differed by a mean 0.018 eV (under 2%), and by at most 0.05 eV but for two reaction energies (0.13 and 0.28 eV), whose searches probably found different products. The other 2 weren't compared. RPBE has no dispersion term, so can put a state that dispersion binds, as it does a large adsorbed molecule, far too high. The methods' agreement is therefore also counted without it. A value “on a cluster” is a hybrid's on the slab, corrected to the named method on a cluster that is cut from it, and so isn't independent of that hybrid's."], "members": [{"member": "to *GeH (a dimer bond)", "note": "No saddle was found. Its own record lists a doubt. Its path was found by leading the etchant in along one line, and a free one may react elsewhere first.", "r²SCAN+rVV10": 0.0}, {"member": "to *Si (a back bond)", "note": "No saddle was found. Its own record lists a doubt. A search for the etchant's first reaction there has a record of its own. Its path was found by leading the etchant in along one line, and a free one may react elsewhere first.", "r²SCAN+rVV10": 0.0}]}, {"quantity": "the reaction energy, in eV", "methods_and_checks": ["Plane-wave PAW DFT on slabs in VASP 6.6.1, with no zero-point terms. A learned potential proposed the structures, r²SCAN+rVV10 converged them, and any other method is a single point on those. For five abstractions of H from silanes and germane by H or Br atoms in the gas, whose measured activation energies are 0.03 to 0.22 eV, r²SCAN+rVV10 and HSE06-D3(BJ) gave no barrier, and CCSD(T) on r²SCAN+rVV10's paths was 67% too low, so all missed our mark. The highest step of one atom's removal didn't predict the measured activation energies of eight whole etches of Si and SiO₂, and missed our mark. Three of those, all by halogens or their atoms, had a stage for which no path to a stable product was found, and the other five were off by 0.8 eV on average (about 80%). These checks, and any counts of repeated searches, are from calculations in our DFT code, another code. The quickest 26 of 28 steps that were searched afresh in both codes had the same sort of outcome, though in one a search found only a part of the path. Their r²SCAN+rVV10 barriers and other energies differed by a mean 0.018 eV (under 2%), and by at most 0.05 eV but for two reaction energies (0.13 and 0.28 eV), whose searches probably found different products. The other 2 weren't compared. RPBE has no dispersion term, so can put a state that dispersion binds, as it does a large adsorbed molecule, far too high. The methods' agreement is therefore also counted without it. A value “on a cluster” is a hybrid's on the slab, corrected to the named method on a cluster that is cut from it, and so isn't independent of that hybrid's."], "members": [{"member": "to *GeH (a dimer bond)", "note": "Its own record lists a doubt.", "r²SCAN+rVV10": -1.49, "HSE06-D3(BJ)": -1.42, "rev-vdW-DF2": -1.56, "RPBE": -1.32, "ωB97M-V on a cluster": -1.54}, {"member": "to *Si (a back bond)", "note": "Its own record lists a doubt. A search for the etchant's first reaction there has a record of its own.", "r²SCAN+rVV10": -1.02, "HSE06-D3(BJ)": -0.96, "rev-vdW-DF2": -1.11, "RPBE": -0.91, "ωB97M-V on a cluster": -1.01}], "agreement": {"margin": 0.03, "all methods but RPBE and ωB97M-V on a cluster": {"on_each_member's_sign": {"agree": 2, "disagree": 0}, "on_each_pair's_order": {"agree": 1, "disagree": 0}}, "all methods": {"on_each_member's_sign": {"agree": 2, "disagree": 0}, "on_each_pair's_order": {"agree": 1, "disagree": 0}}, "HSE06-D3(BJ) against r²SCAN+rVV10": {"on_each_member's_sign": {"agree": 2, "disagree": 0}, "on_each_pair's_order": {"agree": 1, "disagree": 0}, "mean_difference": 0.065, "mean_absolute_difference_as_percent_of_the_mean_size": 5.2, "mean_absolute_difference_in_changes_between_members_as_percent_of_their_mean_size": 2.1}, "rev-vdW-DF2 against r²SCAN+rVV10": {"on_each_member's_sign": {"agree": 2, "disagree": 0}, "on_each_pair's_order": {"agree": 1, "disagree": 0}, "mean_difference": -0.08, "mean_absolute_difference_as_percent_of_the_mean_size": 6.4, "mean_absolute_difference_in_changes_between_members_as_percent_of_their_mean_size": 4.3}, "RPBE against r²SCAN+rVV10": {"on_each_member's_sign": {"agree": 2, "disagree": 0}, "on_each_pair's_order": {"agree": 1, "disagree": 0}, "mean_difference": 0.14, "mean_absolute_difference_as_percent_of_the_mean_size": 11.2, "mean_absolute_difference_in_changes_between_members_as_percent_of_their_mean_size": 12.8}, "ωB97M-V on a cluster against r²SCAN+rVV10": {"on_each_member's_sign": {"agree": 2, "disagree": 0}, "on_each_pair's_order": {"agree": 1, "disagree": 0}, "mean_difference": -0.02, "mean_absolute_difference_as_percent_of_the_mean_size": 2.4, "mean_absolute_difference_in_changes_between_members_as_percent_of_their_mean_size": 12.8}}}]}